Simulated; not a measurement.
{"formula": "Ba2PtO3", "space_group": "Immm", "property": "Bader charges", "method": {"name": "r²SCAN, with Bader's analysis of the density", "program": "our DFT code", "known_error": "In our tests on over 100 crystals, our DFT code's and VASP's mean charges of an element differed by 0.01 e in the median, and by about 0.3 e at most, in perchlorates, where our DFT code's match a calculation with all the electrons."}, "notes": ["Sites are numbered by element in the order of the structure's list, and are given only where an element's atoms differ by 0.05 e or more.", "A Bader charge is not an oxidation state: in a salt it's usually smaller, and in an alloy it also counts how the atoms share the space.", "Our own script averages the atoms' charges, and gives any maximum of the density on a bond between two like atoms of a non-metal or metalloid to those atoms.", "The values leave out spin–orbit coupling."], "caution": "The crystal's structure or ground state is in some doubt; see the notes after the results.", "structure": {"cell": {"a": 3.903, "b": 4.079, "c": 13.294}, "sites": [["Ba", "4i", 0, 0, 0.3548], ["Pt", "2a", 0, 0, 0], ["O", "2d", 0.5, 0, 0.5], ["O", "4i", 0, 0, 0.1554]], "relaxed_in": "r²SCAN", "starting_structure": "a calculated one, made by putting other elements into a structure from the Materials Project or the Crystallography Open Database and relaxing it with the learned potential PET-OMat"}, "values": {"mean_charges_e": {"Ba": 1.51, "Pt": 0.7, "O": -1.24}, "charges_of_unlike_sites_e": {"O1": -1.18, "O2": -1.27}, "mean_basin_volumes_Å3": {"Ba": 23.3, "Pt": 19.0, "O": 13.4}}, "ground_state": {"method": "r²SCAN", "program": "our DFT code", "energy_above_hull_meV_per_atom": 0, "magnetic_order": "none"}, "notes_on_the_results": {"notes": ["The remaining notes are on the crystal's structure and ground state.", "In r²SCAN, a gap as narrow as this crystal's is often half the real one, or less."]}, "run_times": {"this_property": ["Our DFT code, r²SCAN single point with Bader charges (6 atoms, 392 k-points): 7 s on 4 vCPUs (AMD EPYC)."]}}